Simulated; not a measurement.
{"formula": "HgBeSe2", "space_group": "P-4m2", "property": "electric field gradients and quadrupole couplings", "method": {"name": "r²SCAN", "program": "dft", "known_error": "These runs use's own PAW data, which differ from the ground state's."}, "notes": ["The gradients are for atoms at rest. Vzz is the tensor's principal value of largest size. A coupling is the size of eQVzz/h, for the isotope's tabulated quadrupole moment Q (Stone, IAEA, INDC(NDS)-0833, 2021).", "Spin–orbit coupling is left out, which can move the gradients at and beside Hg. In our tests it moved some heavy elements' by next to nothing, and Bi's in Bi₂Se₃ by over half.", "We haven't compared a gradient at Hg with measurement, so the known error doesn't cover it."], "caution": "The crystal's structure or ground state is in some doubt; see the notes after the results.", "structure": {"cell": {"a": 3.915, "c": 5.918}, "sites": [["Hg", "1a", 0, 0, 0], ["Be", "1c", 0.5, 0.5, 0.5], ["Se", "2g", 0, 0.5, 0.3015]], "relaxed_in": "r²SCAN", "starting_structure": "a calculated one from the Open Quantum Materials Database"}, "values": {"sites": {"Hg": {"Vzz_1e21_V_per_m2": -15.7, "asymmetry": 0.0, "Vzz_axis": "along c", "isotope": "201Hg", "quadrupole_coupling_size_MHz": 147, "highest_NQR_line_MHz": 73.3}, "Be": {"Vzz_1e21_V_per_m2": 0.171, "asymmetry": 0.0, "isotope": "9Be", "quadrupole_coupling_size_MHz": 0.218, "highest_NQR_line_MHz": 0.109}, "Se": {"Vzz_1e21_V_per_m2": 5.27, "asymmetry": 0.03}}}, "ground_state": {"method": "r²SCAN", "program": "dft", "energy_above_hull_meV_per_atom": 78, "magnetic_order": "none"}, "notes_on_the_results": {"notes": ["The remaining notes are on the crystal's structure and ground state.", "Without spin–orbit coupling, a narrow gap in r²SCAN of a compound of Sb, Te, Hg or Tl can be too wide as well as too narrow."]}, "run_times": {"this_property": ["r²SCAN single point with electric field gradients (4 atoms, 392 k-points): 18 s on 4 vCPUs (Intel Xeon)."]}}